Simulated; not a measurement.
{"formula": "ScRh3Ga2", "space_group": "P-3m1", "property": "electric field gradients and quadrupole couplings", "method": {"name": "r²SCAN", "program": "dft", "known_error": "In our tests on 74 crystals, 83 quadrupole couplings of various elements lay typically 10% from the measured ones, and within 25% four times in five, though small ones can be far off."}, "notes": ["The gradients are for atoms at rest. Vzz is the tensor's principal value of largest size. A coupling is the size of eQVzz/h, for the isotope's tabulated quadrupole moment Q (Stone, IAEA, INDC(NDS)-0833, 2021). A site's number counts its element's sites in the structure's order."], "caution": "Some of these results are doubtful; see the notes after them.", "values": {"sites": {"Sc": {"Vzz_1e21_V_per_m2": 0.24, "asymmetry": 0.0, "isotope": "45Sc", "quadrupole_coupling_size_MHz": 1.29, "highest_NQR_line_MHz": 0.276}, "Rh1": {"Vzz_1e21_V_per_m2": 6.67, "asymmetry": 0.0}, "Rh2": {"Vzz_1e21_V_per_m2": null}, "Ga": {"Vzz_1e21_V_per_m2": 0.22, "asymmetry": 0.0, "Vzz_axis": "along c (towards a neighbouring Rh)", "isotope": "69Ga", "quadrupole_coupling_size_MHz": 0.9, "highest_NQR_line_MHz": 0.45}}}, "structure": {"cell": {"a": 4.339, "c": 5.285}, "sites": [["Sc", "1a", 0, 0, 0], ["Rh", "1b", 0, 0, 0.5], ["Rh", "2d", "1/3", "2/3", 0.1849], ["Ga", "2d", "1/3", "2/3", 0.6763]], "relaxed_in": "r²SCAN", "starting_structure": "a guess, made by putting other elements into another crystal's structure, and relaxing or resizing it with learned potentials"}, "ground_state": {"method": "r²SCAN", "program": "dft", "energy_above_hull_meV_per_atom": 3, "magnetic_order": "none"}, "notes_on_the_results": {"notes": ["In 10²¹ V/m², Vzz comes out as −0.03 (asymmetry 0.00) at Rh2. That isn't given as a value, since it changes much with the k-points.", "By Löwdin's projections, Ga's p orbital along the axis of Vzz holds 0.77 electrons, and the two across it 0.78 each on average. These counts move charge from anions to cations, so they compare only between sites with like neighbours, and to about 0.03 electron. In our tests an imbalance of under 0.2 electron followed the gradient poorly.", "At Sc and Rh1, a coarser mesh of k-points may change the gradient by up to a quarter, or by 0.04 × 10²¹ V/m² where it is small.", "The remaining notes are on the crystal's structure and ground state.", "Learned potentials relaxed some other structures of this formula and put them higher, and DFT didn't calculate them, so one may still be lower."]}, "run_times": {"this_property": ["r²SCAN single point with electric field gradients (6 atoms, 5,808 k-points): 15 s on 16 vCPUs (AMD EPYC).", "r²SCAN single point with electric field gradients (6 atoms, 2,304 k-points): 18 s on 4 vCPUs (AMD EPYC).", "r²SCAN single point (6 atoms, 1,152 k-points): 13 s on 4 vCPUs (AMD EPYC).", "Together these used 6.1 vCPU-minutes."]}}